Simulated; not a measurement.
{"series": "Loss of Me from M(O)Me3 as a radical, in the gas", "what_changes": "the central atom, M", "about": "These values are gathered from the members' own records, and the series may have further members that aren't given here. A pair of members is compared in the methods that have both. The methods disagree on it if two put it in opposite orders, each by more than any stated margin, and it's otherwise too close to tell if one is within that margin. Signs are counted likewise. A percentage is null where the mean size is within the margin. Agreement between methods doesn't show that they're right.", "quantities": [{"quantity": "the reaction's enthalpy at 298 K, in kJ/mol", "methods_and_checks": ["Single points, in Gaussian bases, on PBE0-D3(BJ) structures, with shared vibrational and spin–orbit terms. CCSD(T) is in a triple-zeta basis, with MP2's correction to quadruple zeta. A member may never have been made. The check that follows covers only the members that are marked as within it. On 30 measured transition metals' bond enthalpies (nearly all to F, Cl or methyl, and none of them to Zr or Hf), ωB97M-V is off by a mean of 18 kJ/mol (4.8%), and passes the marks that were set beforehand."], "members": [{"member": "V(O)Me3", "note": "It's within the check.", "ωB97M-V": 229.9, "PBE0-D3(BJ)": 230.1, "r²SCAN-D4": 245.3, "ωB97M(2)": 260.2, "CCSD(T)": 247.9}, {"member": "Nb(O)Me3", "note": "In PBE0-D3(BJ), Nb(O)Me3 keeps 1 stray imaginary mode, of up to 47i cm⁻¹, which pushing the atoms that way didn't remove.", "ωB97M-V": 302.7, "PBE0-D3(BJ)": 297.1, "r²SCAN-D4": 288.4, "ωB97M(2)": 305.5, "CCSD(T)": 303.0}, {"member": "Ta(O)Me3", "note": "It's within the check.", "ωB97M-V": 341.2, "PBE0-D3(BJ)": 332.5, "r²SCAN-D4": 321.9, "ωB97M(2)": 342.2, "CCSD(T)": 336.3}], "agreement": {"margin": 4.0, "all methods": {"on_each_member's_sign": {"agree": 3, "disagree": 0}, "on_each_pair's_order": {"agree": 3, "disagree": 0}}, "PBE0-D3(BJ) against ωB97M-V": {"on_each_member's_sign": {"agree": 3, "disagree": 0}, "on_each_pair's_order": {"agree": 3, "disagree": 0}, "mean_difference": -4.7, "mean_absolute_difference_as_percent_of_the_mean_size": 1.7, "mean_absolute_difference_in_changes_between_members_as_percent_of_their_mean_size": 8.0}, "r²SCAN-D4 against ωB97M-V": {"on_each_member's_sign": {"agree": 3, "disagree": 0}, "on_each_pair's_order": {"agree": 3, "disagree": 0}, "mean_difference": -6.07, "mean_absolute_difference_as_percent_of_the_mean_size": 5.6, "mean_absolute_difference_in_changes_between_members_as_percent_of_their_mean_size": 31.2}, "ωB97M(2) against ωB97M-V": {"on_each_member's_sign": {"agree": 3, "disagree": 0}, "on_each_pair's_order": {"agree": 3, "disagree": 0}, "mean_difference": 11.4, "mean_absolute_difference_as_percent_of_the_mean_size": 3.9, "mean_absolute_difference_in_changes_between_members_as_percent_of_their_mean_size": 26.3}, "CCSD(T) against ωB97M-V": {"on_each_member's_sign": {"agree": 3, "disagree": 0}, "on_each_pair's_order": {"agree": 3, "disagree": 0}, "mean_difference": 4.47, "mean_absolute_difference_as_percent_of_the_mean_size": 2.7, "mean_absolute_difference_in_changes_between_members_as_percent_of_their_mean_size": 20.6}}}, {"quantity": "the length of the bond that breaks, in Å", "methods_and_checks": ["Relaxed in PBE0-D3(BJ), in the DFT code. On 33 measured gas-phase bond lengths, PBE0-D3(BJ) is off by a mean of 0.009 Å (0.5%), and passes the marks that were set beforehand."], "members": [{"member": "V(O)Me3", "PBE0-D3(BJ)": 2.003}, {"member": "Nb(O)Me3", "PBE0-D3(BJ)": 2.152}, {"member": "Ta(O)Me3", "PBE0-D3(BJ)": 2.144}]}]}